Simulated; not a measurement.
{"formula": "Sr2ZrTiO6", "space_group": "Fm-3m", "property": "spin–orbit splittings at the band edges", "method": {"name": "r²SCAN with spin–orbit coupling", "program": "dft", "known_error": "In our tests on 11 semiconductors with no atom heavier than tellurium, r²SCAN's split-off energies were typically 5% under the measured ones (in Carrier and Wei, arXiv:cond-mat/0403409), while its gaps are usually too narrow, and its spin splittings have had only one test against measurement (Sakano et al., arXiv:1205.3005)."}, "notes": ["The bands, and so the gap, were made self-consistent with spin–orbit coupling, with no atom moved.", "The crystal has an inversion, which with time reversal keeps every level twofold, so no band's spins are split.", "The remaining notes are on the crystal's structure and ground state.", "The gap in r²SCAN is typically 20 to 30% too narrow, by our tests."], "structure": {"cell": {"a": 8.049}, "sites": [["Sr", "8c", 0.25, 0.25, 0.25], ["Zr", "4a", 0, 0, 0], ["Ti", "4b", 0.5, 0.5, 0.5], ["O", "24e", 0.2574, 0, 0]], "relaxed_in": "r²SCAN", "starting_structure": "a calculated one from the Materials Project"}, "values": {"r²SCAN_gap_without_the_coupling_eV": 2.91, "r²SCAN_gap_with_the_coupling_eV": 2.89, "valence_top_at": "Γ", "conduction_bottom_at": "Γ", "valence_split_off_energy_eV": 0.018, "valence_spin_splitting_meV": 0, "valence_spin_splitting_coefficient_α_eV_Å": 0, "conduction_split_off_energy_eV": 0.041, "conduction_spin_splitting_meV": 0, "conduction_spin_splitting_coefficient_α_eV_Å": 0}, "ground_state": {"method": "r²SCAN", "program": "dft", "energy_above_hull_meV_per_atom": 27, "magnetic_order": "none"}, "notes_on_the_results": {"notes": ["Without the coupling, the valence edge at Γ is a threefold level. With it, the edge there is fourfold, counting spins, and a twofold level lies 18 meV lower, which is the split-off energy.", "Without the coupling, the conduction edge at Γ is a threefold level. With it, the edge there is fourfold, counting spins, and a twofold level lies 41 meV higher, which is the split-off energy.", "The remaining notes are on the crystal's structure and ground state.", "Another structure of this formula, one from the Materials Project in space group I4/m, lies 13 meV per atom below the crystal."]}, "run_times": {"this_property": ["r²SCAN+SOC single point with band energies (10 atoms, 4×4×4 k-mesh, with a search for the band edges over many further k-points): 8 s on 16 vCPUs (AMD EPYC)."]}}